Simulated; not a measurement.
{"formula": "CaGeO3", "space_group": "C2/c", "property": "Seebeck coefficient against doping and temperature", "of": {"carriers": "electrons"}, "method": {"name": "Boltzmann equation at a constant relaxation time, on r²SCAN's bands with spin–orbit coupling", "program": "The DFT code and BoltzTraP2 26.3.1", "known_error": "In our only tests with gaps over 1 eV in r²SCAN, on three oxides and TiCoSb, whose gaps reach 2.2 eV, it fell short of all 14 measured coefficients, typically by a third."}, "notes": ["BoltzTraP2 interpolated the bands from 211 k-points that symmetry leaves distinct, and misses further points near the edges by about 2 meV.", "Each mass is that of one parabolic band with as many electrons and the same conductivity or Seebeck coefficient.", "The values without an axis are for grains of all orientations side by side. In so low a symmetry the axes are the conductivity's principal ones, which are found anew at each doping and temperature.", "While one sign of carrier conducts, the coefficient depends on how the relaxation time changes with energy, and not on its length. The second set of values has scattering in proportion to the density of states, which in doped crystals missed measurements by more, nearly always falling short, and sometimes had the wrong sign.", "The highest power factor is sought among the dopings of 10¹⁷ to 10²¹ per cm³ that give the coefficient the carriers' own sign, and leave the Fermi level within 0.5 eV of the gap.", "Doping only moves the Fermi level in the static crystal's bands, which is crude at 10²¹ per cm³. Phonon drag and polarons are left out, and whether the crystal can be so doped or so heated isn't calculated.", "The remaining notes are on the crystal's structure and ground state.", "The gap in r²SCAN is typically 20 to 30% too narrow, by our tests."], "caution": "Some of these results are doubtful; see the notes after them.", "structure": {"cell": {"a": 10.373, "b": 9.636, "c": 5.481, "beta": 102.03}, "sites": [["Ca", "4e", 0, 0.0959, 0.25], ["Ca", "4e", 0, 0.6958, 0.25], ["Ge", "8f", 0.2107, 0.4065, 0.2691], ["O", "8f", 0.1194, 0.0997, 0.6559], ["O", "8f", 0.1278, 0.2629, 0.139], ["O", "8f", 0.1493, 0.457, 0.5432]], "relaxed_in": "r²SCAN", "starting_structure": "a calculated one from the Alexandria database"}, "values": {"net_doping_per_cm3": [1e+18, 1e+19, 1e+20, 1e+21], "seebeck_coefficient_microvolt_per_K": {"300 K": [-389, -200, -62, null], "600 K": [-480, -285, -115, null], "900 K": [-534, -337, -156, null]}, "seebeck_coefficient_with_scattering_by_density_of_states_microvolt_per_K": {"300 K": [-338, -156, -38, null], "600 K": [-429, -236, -76, null], "900 K": [-481, -285, -110, null]}, "seebeck_coefficient_by_axis_microvolt_per_K": {"best conducting": {"300 K": [-389, -200, -63, null], "600 K": [-481, -286, -116, null], "900 K": [-536, -339, -158, null]}, "second": {"300 K": [-388, -199, -62, null], "600 K": [-479, -284, -114, null], "900 K": [-533, -336, -155, null]}, "third": {"300 K": [-389, -200, -62, null], "600 K": [-479, -284, -114, null], "900 K": [-533, -337, -155, null]}}, "conductivity_over_relaxation_time_1e18_per_ohm_m_s": {"300 K": [0.062, 0.62, 5.8, null], "600 K": [0.06, 0.59, 5.6, null], "900 K": [0.057, 0.57, 5.5, null]}, "conductivity_over_relaxation_time_by_axis_1e18_per_ohm_m_s": {"best conducting": {"300 K": [0.07, 0.7, 6.6, null], "600 K": [0.068, 0.67, 6.4, null], "900 K": [0.065, 0.65, 6.3, null]}, "second": {"300 K": [0.059, 0.58, 5.4, null], "600 K": [0.056, 0.56, 5.3, null], "900 K": [0.054, 0.53, 5.1, null]}, "third": {"300 K": [0.058, 0.57, 5.3, null], "600 K": [0.055, 0.55, 5.2, null], "900 K": [0.053, 0.53, 5.0, null]}}, "fermi_level_above_the_conduction_band_bottom_eV": {"300 K": [-0.05, 0.02, 0.17, null], "600 K": [-0.16, -0.03, 0.15, null], "900 K": [-0.29, -0.1, 0.13, null]}, "conductivity_mass_in_electron_masses": {"300 K": [0.45, 0.46, 0.49, null], "600 K": [0.47, 0.47, 0.5, null], "900 K": [0.49, 0.49, 0.52, null]}, "seebeck_mass_in_electron_masses": {"300 K": [0.44, 0.44, 0.46, null], "600 K": [0.45, 0.45, 0.46, null], "900 K": [0.46, 0.46, 0.46, null]}, "highest_power_factor_over_relaxation_time_1e10_W_per_m_K2_s": {"300 K": 2.7, "600 K": 7.5, "900 K": 13}, "doping_at_that_power_factor_per_cm3": {"300 K": 3e+19, "600 K": 7e+19, "900 K": 1e+20}, "seebeck_coefficient_at_that_power_factor_microvolt_per_K": {"300 K": -129, "600 K": -136, "900 K": -138}, "gap_of_these_bands_eV": 3.83}, "ground_state": {"method": "r²SCAN", "program": "dft", "energy_above_hull_meV_per_atom": 14, "magnetic_order": "none"}, "notes_on_the_results": {"notes": ["The bands have a gap of 3.83 eV, against a gap of 3.83 eV without spin–orbit coupling.", "Within 0.3 eV of their bottom, the conduction bands have minima at Γ (one valley).", "A null Seebeck coefficient at one doping is where the Fermi level would lie over 0.5 eV beyond the gap, which wasn't calculated.", "The remaining notes are on the crystal's structure and ground state.", "The crystal lies 14 meV per atom above another structure of this formula, one from the Materials Project in space group I4_1/a."]}, "run_times": {"this_property": ["r²SCAN+SOC single point with band energies, 3 runs (20 atoms, 40 k-points): from 34 s (bands at 47 k-points) to 95 s (bands at 156 k-points) on 16 vCPUs (AMD EPYC), summing to 2.8 min.", "BoltzTraP2, band interpolation and Boltzmann transport (20 atoms, 13 bands, 211 irreducible k-points): 5 s on 4 vCPUs (Intel Xeon).", "BoltzTraP2, band interpolation and search for valleys (20 atoms, 13 bands, 211 irreducible k-points): 2 s on 4 vCPUs (Intel Xeon).", "Together these used 45 vCPU-minutes."]}}